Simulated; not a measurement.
{"formula": "Bi2MnFeO6", "space_group": "P1", "property": "orbital make-up of the electronic states", "method": {"name": "r²SCAN+U (U = 1.7 eV on Mn and 2.5 eV on Fe), with Löwdin's projections of the states", "program": "our DFT code", "known_error": "In our tests on eleven compounds of Cr to Ni, VASP's U, which acts on other orbitals than our DFT code's, gave the d states 1 to 9 points more of the valence edge, in one made the lowest empty state another band's, and moved the d states' centre up by up to 0.4 eV and the anion's p down by up to 0.6 in the five where those were compared, while another choice of orbitals often changes a share by 10 to 60% of itself."}, "notes": ["Our DFT code projects the states on free atoms' orbitals, made orthogonal by Löwdin's method, and our own script averages over energy, so counts and shares are approximate.", "A shell's centre is the mean energy of the middle 80% of its filled states, over all its element's atoms, and its marks are the means around their 10% and 90% points. Its count includes its share of the bonds, so a formally empty shell has one too.", "What a shell has below the lowest energy that is counted, as in the 2s bands of N, O and F, is left out, so its count can be short.", "Energies are from the valence-band top, and states are counted down to −12 eV, or −17 for Bi 6s. A shell may have gaps between its marks, so its centre is a mean and needn't be a level. Weight in a distant band can pull a mark far out, and the centre too.", "The U lowers the filled states of the shell that it acts on and raises the empty ones, so these figures depend on its size.", "The shares of the highest filled and the lowest empty state are means over any states that are degenerate with them. Those within 0.3 eV can differ, since a flatter band nearby can outweigh that state.", "The rest of the states lies in shells that aren't named, such as most elements' outer s, or in no orbital, as between the atoms. Most metals' empty p shells aren't projected on, so their neighbours' counts and shares take in part of that weight.", "These states are calculated without spin–orbit coupling, which would split Bi 6p.", "The remaining notes are on the crystal's structure and ground state.", "In our tests on oxides, the gap in r²SCAN with a U missed measured ones by 0.5 eV on average, and was about as often too wide as too narrow.", "r²SCAN+U can choose the wrong magnetic order, or give one to a crystal that really has none.", "With a U, an order of the d orbitals can distort a crystal far more than it really does."], "caution": "The crystal's structure or ground state is in some doubt; see the notes after the results.", "structure": {"cell": {"a": 5.423, "b": 5.52, "c": 5.657, "alpha": 118.34, "beta": 117.73, "gamma": 90.63}, "sites": [["Bi", "1a", 0, 0, 0], ["Bi", "1a", 0.4735, 0.4887, 0.9839], ["Mn", "1a", 0.7601, 0.3389, 0.5587], ["Fe", "1a", 0.266, 0.8263, 0.5532], ["O", "1a", 0.0568, 0.1544, 0.561], ["O", "1a", 0.0979, 0.6517, 0.1023], ["O", "1a", 0.4394, 0.1134, 0.0545], ["O", "1a", 0.5261, 0.5977, 0.6461], ["O", "1a", 0.6001, 0.1294, 0.6733], ["O", "1a", 0.9528, 0.641, 0.557]], "relaxed_in": "r²SCAN+U (U = 1.7 eV on Mn and 2.5 eV on Fe)", "starting_structure": "a calculated one from the Alexandria database"}, "values": {"filled_shells": {"Bi 6s": {"electrons_per_atom": 1.8, "centre_eV": -8.87, "lower_mark_eV": -10.3, "upper_mark_eV": -1.6}, "Bi 6p": {"electrons_per_atom": 1.3, "centre_eV": -4.09, "lower_mark_eV": -6.0, "upper_mark_eV": -1.9}, "Mn 3d": {"electrons_per_atom": 4.9, "centre_eV": -3.61, "lower_mark_eV": -5.7, "upper_mark_eV": -0.9}, "Fe 3d": {"electrons_per_atom": 5.7, "centre_eV": -6.12, "lower_mark_eV": -7.3, "upper_mark_eV": -2.1}, "O 2p": {"electrons_per_atom": 5.1, "centre_eV": -3.21, "lower_mark_eV": -6.0, "upper_mark_eV": -1.1}}, "shares_within_0.3_eV_of_the_valence_band_top_percent": {"O 2p": 55, "Mn 3d": 34, "Fe 3d": 5, "Bi 6s": 2, "Bi 6p": 1, "the rest": 4}, "shares_within_0.3_eV_of_the_conduction_band_bottom_percent": {"Mn 3d": 40, "Fe 3d": 26, "O 2p": 25, "Bi 6p": 2, "the rest": 7}, "shares_of_the_highest_filled_state_percent": {"O 2p": 59, "Mn 3d": 33, "Fe 3d": 2, "Bi 6s": 2, "the rest": 4}, "shares_of_the_lowest_empty_state_percent": {"Mn 3d": 43, "Fe 3d": 25, "O 2p": 22, "Bi 6p": 2, "the rest": 7}}, "ground_state": {"method": "r²SCAN+U", "program": "our DFT code", "energy_above_hull_meV_per_atom": 29, "magnetic_order": "antiferromagnetic", "kind_of_order_is_decided_in_this_method": false}, "notes_on_the_results": {"notes": ["The remaining notes are on the crystal's structure and ground state.", "The crystal's relaxation began in space group R3 with 10 atoms in the primitive cell, and didn't keep that symmetry.", "The magnetic order is in doubt, since the runs that ranked the orders may have filled the orbitals differently.", "The electrons with a U may settle in several states, and this is the lowest that a search found in this cell."]}, "run_times": {"this_property": ["Our DFT code, r²SCAN+U single point with density of states (20 atoms, 100 k-points, 700-point k-mesh for the density of states, spin-polarised): 4.4 min on 16 vCPUs (AMD EPYC)."]}}